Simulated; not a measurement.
{"formula": "NdPtSn", "space_group": "P-62m", "property": "electric field gradients and quadrupole couplings", "method": {"name": "r²SCAN", "program": "our DFT code", "known_error": "These runs use's own PAW data, which differ from the ground state's."}, "notes": ["The gradients are for atoms at rest. Vzz is the tensor's principal value of largest size. A site's number counts its element's sites in the structure's order.", "Spin–orbit coupling is left out, which can move the gradients at and beside Pt and Sn. In our tests it moved some heavy elements' by next to nothing, and Bi's in Bi₂Se₃ by over half.", "In our tests on five metals of lanthanides with 4f in the core, each relaxed in both codes, our DFT code's and VASP's gradients at atoms other than the lanthanide and Pt differed by up to a quarter, and small ones and their asymmetries by more.", "The remaining notes are on the crystal's structure and ground state.", "Nd is calculated as trivalent, with its 4f electrons held in the core, so their moment and levels are left out. Its PAW file is pslibrary's, regenerated with an added f projector that was set by agreement with VASP.", "The ground state's values with spin–orbit coupling are our DFT code's without it, plus the changes that VASP finds in r²SCAN, since our DFT code can't add it with our PAW files that hold 4f electrons in the core."], "caution": "Some of these results are doubtful; see the notes after them.", "structure": {"cell": {"a": 7.605, "c": 4.13}, "sites": [["Nd", "3f", 0.4098, 0, 0], ["Pt", "1a", 0, 0, 0], ["Pt", "2d", "1/3", "2/3", 0.5], ["Sn", "3g", 0.7472, 0, 0.5]], "relaxed_in": "r²SCAN", "starting_structure": "a calculated one from the Materials Project"}, "values": {"sites": {"Nd": {"Vzz_1e21_V_per_m2": null}, "Pt1": {"Vzz_1e21_V_per_m2": 4.25, "asymmetry": 0.0, "Vzz_axis": "along c"}, "Pt2": {"Vzz_1e21_V_per_m2": 33.8, "asymmetry": 0.0, "Vzz_axis": "along c"}, "Sn": {"Vzz_1e21_V_per_m2": 8.09, "asymmetry": 0.28}}}, "ground_state": {"method": "r²SCAN", "program": "our DFT code", "energy_above_hull_meV_per_atom": 0, "magnetic_order_without_4f_moments": "none"}, "notes_on_the_results": {"notes": ["In 10²¹ V/m², Vzz comes out as +4.34 (asymmetry 0.37) at Nd. That isn't given as a value, since the 4f electrons are frozen as a round shell, which leaves out their own gradient.", "By Löwdin's projections in our DFT code, Pt1's d orbitals hold 8.97 electrons, and dxy + dx²−y² − (dxz + dyz)/2 − dz² is +0.09, with z along the axis of Vzz; Pt2's d orbitals hold 9.05 electrons, and dxy + dx²−y² − (dxz + dyz)/2 − dz² is +0.01, with z along the axis of Vzz. These counts move charge from anions to cations, so they compare only between sites with like neighbours, and to about 0.03 electron. A positive imbalance makes Vzz more positive, but uneven p orbitals, which aren't counted, often outweigh it.", "The gradient at Pt1 and Pt2 is what is left of large parts that cancel.", "At Sn, a coarser mesh of k-points may change the gradient by up to a quarter, or by 0.04 × 10²¹ V/m² where it is small.", "We haven't compared a gradient at Pt1 and Pt2 with measurement, so the known error doesn't cover it."]}, "run_times": {"this_property": ["Our DFT code, r²SCAN single point with electric field gradients (9 atoms, 2,420 k-points): 2.7 min on 4 vCPUs (Intel Xeon).", "Our DFT code, r²SCAN single point with electric field gradients on a coarser k-mesh as a check (9 atoms, 1,296 k-points): 2.6 min on 4 vCPUs (Intel Xeon).", "Our DFT code, r²SCAN single point (9 atoms, 588 k-points): 37 s on 4 vCPUs (AMD EPYC).", "Together these used 23 vCPU-minutes."]}}